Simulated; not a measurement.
{"formula": "MnNb(PO4)2", "space_group": "P2_1/m", "property": "band gap", "method": {"name": "HSE06, without phonons or spin–orbit coupling", "program": "dft", "known_error": "In our tests on 44 magnetic insulators of 3d metals, HSE06 missed the measured gap, mostly an edge of absorption, by 0.7 eV on average, and was usually too wide."}, "notes": ["HSE06's band edges were sought on its k-mesh, at points where the ground state's bands lie at or near their edges, and where its own levels pointed to a narrower gap. So a place that symmetry doesn't fix is usually taken from those bands, and is only rough.", "An atomic sphere holds only a third to three quarters of a 4d or 5d ion's spin.", "Coordinates of k are in the reciprocal axes of the conventional cell.", "The remaining notes are on the crystal's structure and ground state.", "r²SCAN+U can choose the wrong magnetic order, or give one to a crystal that really has none."], "caution": "Some of these results are doubtful; see the notes after them.", "values": {"band_gap_eV": 2.08, "gap_type": "direct", "valence_top_at": "near k = (0.5, 0.24, 0)", "conduction_bottom_at": "near k = (0.5, 0.24, 0)", "least_direct_gap_eV": 2.08, "sizes_of_the_largest_moments_within_atomic_spheres_μB": {"Mn": 4.14, "Nb": 0.5}}, "structure": {"cell": {"a": 4.927, "b": 6.048, "c": 10.001, "beta": 92.26}, "sites": [["Mn", "2e", 0.0801, 0.25, 0.2187], ["Nb", "2e", 0.4176, 0.25, 0.7151], ["P", "2e", 0.6043, 0.25, 0.4144], ["P", "2e", 0.8593, 0.25, 0.9041], ["O", "2e", 0.1587, 0.25, 0.8682], ["O", "2e", 0.3008, 0.25, 0.3964], ["O", "2e", 0.6923, 0.25, 0.5628], ["O", "2e", 0.8318, 0.25, 0.0524], ["O", "4f", 0.2943, 0.5544, 0.1691], ["O", "4f", 0.2652, 0.5471, 0.6576]], "relaxed_in": "r²SCAN+U (U = 1.7 eV on Mn)", "starting_structure": "a calculated one from the Materials Project"}, "ground_state": {"method": "r²SCAN+U", "program": "dft", "energy_above_hull_meV_per_atom": 86, "band_gap_eV": 0.7, "magnetic_order": "ferrimagnetic", "kind_of_order_is_decided_in_this_method": false}, "notes_on_the_results": {"notes": ["Both edges belong to the minority spin.", "HSE06 can hold up moments and open a false gap in a compound of a 4d or 5d metal that is really a metal, as many ruthenates and molybdates are.", "The remaining notes are on the crystal's structure and ground state.", "The magnetic order is undecided, since the lowest states are too close to rank with confidence."]}, "run_times": {"this_property": ["HSE06 single point with band energies (24 atoms, 30 k-points, bands at 7 k-points, spin-polarised): 47 s on 16 vCPUs (AMD EPYC)."]}}